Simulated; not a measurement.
{"formula": "ZrNiRu2B", "space_group": "P4/mmm", "property": "Mössbauer parameters", "of": {"nucleus": "99Ru"}, "method": {"name": "r²SCAN", "program": "dft", "known_error": "In our tests its isomer shifts missed 11 measured ones by 0.06 mm/s on average, of a range of 1.9."}, "notes": ["The parameters are for atoms at rest. Velocities are for the γ ray of 89.4 keV. The coupling is eQVzz, for the excited level's tabulated quadrupole moment Q of +231 mb (Stone, IAEA, INDC(NDS)-0833, 2021).", "The hyperfine field rests on the calculated magnetic order, leaves out its orbital and dipolar parts, which can be as large, and isn't given as a value. In our tests on two oxides, with parallel spins, it was 0.9 and 2.9 times the measured one.", "The isomer shift is against Ru metal, from the density at the nucleus by a straight line that is fitted to the measured shifts of 11 sites. Four of those are complex ions, which we calculated in salts of our own choice. We haven't compared this nucleus's calculated couplings with measured ones.", "The gradients are those of the magnetic state, whose order, uneven filling of the orbitals or slight distortion can give a site a gradient or an asymmetry that the structure's symmetry forbids."], "caution": "The crystal's structure or ground state is in some doubt; see the notes after the results.", "structure": {"cell": {"a": 4.136, "c": 3.844}, "sites": [["Zr", "1a", 0, 0, 0], ["Ni", "1c", 0.5, 0.5, 0], ["Ru", "2e", 0, 0.5, 0.5], ["B", "1d", 0.5, 0.5, 0.5]], "relaxed_in": "r²SCAN", "starting_structure": "a calculated one from the Alexandria database"}, "values": {"sites": {"Ru": {"isomer_shift_mm_per_s": -0.22, "quadrupole_coupling_mm_per_s": 0.69, "Vzz_1e21_V_per_m2": 8.86, "asymmetry": 0.73, "Vzz_axis": "along c", "contact_hyperfine_field_T": null}}}, "ground_state": {"method": "r²SCAN", "program": "dft", "energy_above_hull_meV_per_atom": 25, "magnetic_order": "ferromagnetic"}, "notes_on_the_results": {"notes": ["At Ru the calculation gives a contact hyperfine field of −10.8 T, counted as positive along the crystal's net spin moment.", "By Löwdin's projections, Ru's d orbitals hold 7.39 electrons, and dxy + dx²−y² − (dxz + dyz)/2 − dz² is −0.15, with z along the axis of Vzz. These counts move charge from anions to cations, so they compare only between sites with like neighbours, and to about 0.03 electron. A positive imbalance makes Vzz more positive, but uneven p orbitals, which aren't counted, often outweigh it.", "The remaining notes are on the crystal's structure and ground state.", "DFT often gives a metal weak moments that the real one lacks, so this one's may not be real."]}, "run_times": {"this_property": ["r²SCAN single point with electric field gradients (5 atoms, 5,880 k-points, spin-polarised): 37 s on 16 vCPUs (AMD EPYC).", "r²SCAN single point with electric field gradients (5 atoms, 2,662 k-points, spin-polarised): 57 s on 4 vCPUs (AMD EPYC).", "r²SCAN single point (5 atoms, 1,458 k-points, spin-polarised): 40 s on 4 vCPUs (AMD EPYC).", "Together these used 16 vCPU-minutes."]}}